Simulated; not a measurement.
{"formula": "Lu2Si2O7", "space_group": "C2/m", "property": "core-level binding energy in X-ray photoemission", "of": {"line": "Si 2p3/2"}, "method": {"name": "HSE06 without the valence electrons' spin–orbit coupling, with a core electron taken out of one atom in a supercell of 55 atoms, and the valence electrons relaxed (ΔSCF)", "program": "dft", "known_error": "In our tests without moments, this calculation in HSE06 missed 25 measured lines of B to Ti by 0.45 eV on average, mostly on the low side."}, "notes": ["The hole leaves the supercell charged. The DFT code adds 0.75 eV for its periodic images, with the electrons' permittivity of 3.0 to 3.2 that it gives in r²SCAN.", "Counted from the valence band's top, an energy tells as much of that top as of the atom's charge, and a spectrum that is counted from the Fermi level would lie higher.", "The energies are the calculation's own, with no measured line to set their scale. In the supercell, the DFT code's search for a lower state of the electrons was off. Satellites, vibrations and surfaces are left out.", "The remaining notes are on the crystal's structure and ground state.", "The gap in r²SCAN is typically 20 to 30% too narrow, by our tests."], "structure": {"cell": {"a": 6.758, "b": 8.831, "c": 4.727, "beta": 102.09}, "sites": [["Lu", "4g", 0, 0.3076, 0], ["Si", "4i", 0.22, 0, 0.4113], ["O", "2c", 0, 0, 0.5], ["O", "4i", 0.3846, 0, 0.7153], ["O", "8j", 0.2362, 0.1515, 0.2197]], "relaxed_in": "r²SCAN", "starting_structure": "a measured one from the Crystallography Open Database"}, "values": {"binding_energy_from_the_valence_band_top_eV": 98.41, "counted_from": "the valence band's top"}, "ground_state": {"method": "r²SCAN", "program": "dft", "energy_above_hull_meV_per_atom": 0, "magnetic_order": "none"}, "notes_on_the_results": {"notes": ["The same calculation in plain r²SCAN gives 101.03 eV. Part of that difference is the core's own, and alike in all of the element's crystals."]}, "run_times": {"this_property": ["HSE06 single point (11 atoms, 30 k-points): 11 s on 16 vCPUs (AMD EPYC).", "r²SCAN DFPT permittivity and Born charges with their ground state (11 atoms, 75 k-points, 75-point k-mesh for the density and further k-points of its own for the field's response): 10 s on 16 vCPUs (AMD EPYC).", "pydefect, image-charge correction: 2 s on 4 vCPUs (Intel Xeon).", "HSE06 ΔSCF core-level binding energy from a ground state and a spin-polarised core-hole run (55 atoms, 6 k-points): 12 min on 16 vCPUs (AMD EPYC).", "r²SCAN single point (11 atoms, 30 k-points): 7 s on 4 vCPUs (AMD EPYC).", "r²SCAN ΔSCF core-level binding energy from a ground state and a spin-polarised core-hole run (55 atoms, 6 k-points): 54 s on 16 vCPUs (AMD EPYC).", "Together these used 3.4 vCPU-hours."]}}